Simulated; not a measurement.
{"fragment": "H", "formula": "H", "covered_by": "H*, 10 in the cell, or 10.3 a nm²", "face": "CsCl-type RuSi(110)", "about": "Part of a network of reactions for the thermal atomic layer deposition of RuSi on itself. The slab was cut from the crystal at rev-vdW-DF2's lattice (a = 2.931 Å), and is 6.3 Å thick, with its lowest 50% of atoms held and Ru and Si outermost. In rev-vdW-DF2 it had the lowest surface energy of 8 endings of 5 low-index faces that aren't polar, each in its smallest cell, at chemical potentials midway between those of the film's equilibria with its two neighbouring solids. In rev-vdW-DF2's tests of this slab with Cl, CO and an adatom, a finer k-mesh than the energies' moved an energy of adsorption by up to 0.03 eV (1.5%), a wider cell (where the site was the same) by 0.02 eV (1.1%), and more held layers by 0.04 eV (2.2%), where the percentages are of those energies' mean size. The film is taken to be this form of the crystal, though it may grow in another, or be amorphous.", "method": "Plane-wave PAW DFT in our DFT code. rev-vdW-DF2 made the structures and vibrations, from starts that learned potentials proposed, and r²SCAN+rVV10, optB88-vdW and RPBE are single points on those structures. optB88-vdW is close kin to rev-vdW-DF2, so their agreement shows little. RPBE has no dispersion, so it binds large fragments too weakly, to the slab and to each other. A star marks what is adsorbed. Energies are electronic, with no zero-point energy unless they say so. PET-MAD ran with D3 dispersion. The slab is Ru32Si32, with its lowest 32 atoms held, in a cell of 0.97 nm² by 20 Å, with a dipole correction. Its k-mesh is 2×2 shifted for structures and 3×3 for energies, which are extrapolated from a Gaussian smearing of 0.2 eV. Each energy had a search for lower electronic states. rev-vdW-DF2's also tested for a magnet, and the other methods have spin only where it found one. In a bond or a structure the slab's atoms are marked (s) and the layer's (l), and z is from the slab's highest atom under the layer alone. Atoms count as bonded within 1.22 times the sum of their covalent radii plus 0.1 Å, and hollows of different stacking aren't told apart. Wavenumbers are with the slab held still, so by the reduced mass the stretch of a bond to one of its atoms is too low, by up to about half where that atom is much the lighter. The layer is held still too, so the stretch of a heavy atom's bond to one of its light atoms can be several times too low. The layer's copies are spectators, and whatever the equation names is added to them. Every structure has that same count, which stay whole on the slab but are arranged anew, and its energy is taken against the layer alone, as its own search arranged it, which needn't be the lowest way. What is added can squeeze the spectators into the rest of a small cell, which can cost more than on a wide face at this coverage. Only a metal atom that is added, bare or in a complex, may bond to spectators, and not if one of its ligands is their like. Any other bond to one counts as another species, and so as another step. Whether such a layer would form, or last at a process's temperature, isn't tested here.", "the_layer_alone_in_rev-vdW-DF2": {"copies_by_their_bonds": {"H to 1 Ru": 10}}, "known_errors": ["Against 9 binding energies of H, O and small molecules on Ru, Rh and Ir, derived from measurements, the mean absolute error was 0.33 eV (29% of the mean size) in rev-vdW-DF2, 0.49 (43%) in r²SCAN+rVV10, 0.33 (29%) in optB88-vdW and 0.29 (25%) in RPBE. In rev-vdW-DF2, all of them were too strong. RPBE's error is mostly that of NH₃ and two alkanes, which it binds too weakly or not at all. In rev-vdW-DF2, 7 differences between them of over 0.2 eV (0.61 on average) were 25% off, and 100% had the right sign. So rev-vdW-DF2 missed our pass mark (0.2 eV and 25%, with differences under 50% off and 85% right in sign). Trends between faces are barely tested. No measured case had a halogen, a precursor or a large ligand, or was on Mo or a compound.", "That check is of clean faces. Among spectators only two values were checked, water's binding among O on Ru and CO's barrier to burning among O on Rh (with 0.44 of a layer, against the measured 0.5), and the mean absolute error was 0.18 eV (20% of the mean size) in rev-vdW-DF2, 0.33 (37%) in r²SCAN+rVV10, 0.18 (21%) in optB88-vdW and 0.27 (30%) in RPBE. These are too few for a pass.", "A lower arrangement may exist. A fragment that is no step's reactant has seldom had such a start.", "Of 161 random states and tops on covered faces, a search twice as long from another seed found one lower by over 0.1 eV for 29 (18%), by 1.12 eV at most, and only a higher one for 25. It found one for 1 of the 2 that had none.", "In 14 random cases with no spin in the narrower cells, VASP's r²SCAN+rVV10 gave the saddles' heights over their two ends within 0.008 eV of this program's on average (1.0% of their mean size), and 0.04 eV at worst."], "search": "The learned potential PET-MAD relaxed 72 starts, and then 32 changes to the lowest. Some were set aside, as it bonded to a spectator (8 starts); two spectators came within bonding distance (1 start). Another learned potential relaxed the lowest again. DFT relaxed 5 of the proposed structures.", "reaction": "0.5 H2(g) → H*", "its_energy_eV": {"covered": {"rev-vdW-DF2": -0.07, "r²SCAN+rVV10": -0.18, "optB88-vdW": 0.01, "RPBE": 0.03, "range": "0.21 eV, of values near zero (0.19 eV without RPBE)", "signs": "too near zero to tell"}, "clean": {"rev-vdW-DF2": -0.22, "r²SCAN+rVV10": -0.28, "optB88-vdW": -0.19, "RPBE": -0.09}}, "rise_from_the_clean_face_eV": {"rev-vdW-DF2": 0.15, "r²SCAN+rVV10": 0.1, "optB88-vdW": 0.2, "RPBE": 0.12, "range": "0.10 eV, 70% of their mean size (0.10 eV without RPBE)", "signs": "agree"}, "in_rev-vdW-DF2": {"bonded": "H to 1 Ru", "bonded_on_the_clean_face": "H to 1 Ru", "bonds_to_the_slab_Å": {"H1–Ru(s)": [1.64]}, "bader_charge_e": -0.13, "work_function_eV": {"the_layer_alone": 5.34, "with_it": 5.22}, "wavenumbers_cm-1": "440 479 1864", "to_the_nearest_spectators_Å": ["H1–H(l) 1.82", "H1–H(l) 3.08", "H1–H(l) 3.08"], "structure_Å": "H1 0.00 0.00 1.32; Ru(s) 0.74 -0.53 -0.04; H(l) 1.48 -1.05 1.31; H(l) -0.94 -2.92 1.50; H(l) 2.44 1.86 1.50"}, "doubts": ["Some of these results are doubtful; see the notes after them."], "notes_on_the_results": {"doubts": ["In rev-vdW-DF2 1 of 5 starts of H* didn't stay as they were. The lowest of those bonded to a spectator, or changed or pushed off one, 0.05 eV below the given state, which may be short-lived."]}, "run_times": ["a search for a fragment's layers with the learned potential PET-MAD (87 atoms): 1,477 s on 16 vCPUs (AMD EPYC).", "anneals by molecular dynamics, and relaxations with a learned potential, and not DFT (74 atoms): 25 s on one shared H100.", "relaxations with a learned potential, and not DFT, 2 runs (74 to 75 atoms): 1 to 2 s each on one shared H100.", "rev-vdW-DF2 relaxation of a slab in our DFT code, 9 runs (74 to 75 atoms): 27 to 71 s each on 16 vCPUs (AMD EPYC, Intel Xeon).", "rev-vdW-DF2 single point on a slab in our DFT code, with a search for lower electronic states, 4 runs (74 to 75 atoms): 32 to 298 s each on 16 vCPUs (AMD EPYC, Intel Xeon).", "a search for a fragment's poses with the learned potential PET-MAD (65 atoms): 61 s on 16 vCPUs (AMD EPYC).", "a search for a fragment's poses among spectators with the learned potential PET-MAD (75 atoms): 241 s on 16 vCPUs (Intel Xeon).", "r²SCAN+rVV10 single point on a slab in our DFT code, with a search for lower electronic states, 2 runs (74 to 75 atoms): 60 to 118 s each on 16 vCPUs (AMD EPYC, Intel Xeon).", "optB88-vdW single point on a slab in our DFT code, with a search for lower electronic states, 2 runs (74 to 75 atoms): 22 to 55 s each on 16 vCPUs (AMD EPYC).", "RPBE single point on a slab in our DFT code, with a search for lower electronic states, 2 runs (74 to 75 atoms): 19 to 23 s each on 16 vCPUs (AMD EPYC, Intel Xeon).", "rev-vdW-DF2 force constants of an adsorbate by finite differences in our DFT code (75 atoms): 126 s on 16 vCPUs (Intel Xeon)."]}